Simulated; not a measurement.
{"formula": "CaCo2GeSi", "space_group": "I4mm", "property": "surface energy and work function", "of": {"face": "(1 0 3)", "terminations": ["Co, with Si at 0.44 Å beneath it as cut", "Co, with Ge at 0.32 Å beneath it as cut"]}, "method": {"name": "r²SCAN on a slab", "program": "dft", "known_error": "In our r²SCAN tests, work functions were 0.2 eV too low on average and up to 0.7 (37 faces of 16 crystals), and five elements' mean surface energies within 21% of measurement; compounds' are untested."}, "notes": ["The slab has no spin, so any moment that Co would take up at the face is left out.", "The surface stress is rough: in our test on one face of a metal, it went from 0.8 to 1.9 N/m with the mesh and the thickness.", "The cut breaks 19.9 Ca–Co (3.14 to 3.23 Å), 6.6 Ca–Ge (3.05 Å), 6.6 Ca–Si (3.08 Å), 6.6 Co–Co (2.76 Å), 3.3 Co–Ge (2.32 Å), 3.3 Co–Si (2.24 Å) and 3.3 Ge–Si (2.68 Å) bonds per nm², for the two new faces together.", "The slab's two sides differ, so its energy and stress are their means, and any pair of numbers is in the order of the terminations.", "The slab is bare and stoichiometric. A learned potential (PET-OMat) chose its cut and starting positions, from which r²SCAN relaxed it, with its middle held. A reconstruction may have been missed, and no other thickness was tried.", "The remaining notes are on the crystal's structure and ground state.", "r²SCAN puts the magnetic metals Cr, Fe and Co too low in energy beside many of their compounds, so one that has been made can seem unstable, most of all where that element is among its competing phases."], "values": {"mean_surface_energy_J_per_m2": 1.47, "work_function_eV": [3.89, 3.93], "mean_tensile_surface_stress_averaged_over_directions_N_per_m": -0.3, "outer_atoms_move_out_from_slab_middle_A": [{"Co": -0.28}, {"Co": -0.28}]}, "structure": {"cell": {"a": 3.898, "c": 10.088}, "sites": [["Ca", "2a", 0, 0, 0], ["Co", "4b", 0, 0.5, 0.2446], ["Ge", "2a", 0, 0, 0.3697], ["Si", "2a", 0, 0, 0.6356]], "relaxed_in": "r²SCAN", "starting_structure": "a calculated one from the Open Quantum Materials Database", "slab": {"atoms": 30, "thickness_A": 15.3, "surface_cell": {"a": 3.9, "b": 7.96, "gamma": 104.2}}}, "ground_state": {"method": "r²SCAN", "program": "dft", "energy_above_hull_meV_per_atom": 19, "magnetic_order": "none"}, "run_times": {"this_property": ["The learned potential PET-OMat, first guess at the structure, which DFT may not use (5 atoms): 9 s on 4 vCPUs (Intel Xeon).", "The learned potential PET-OMat, screening and relaxations of candidate slabs, 3 runs (at most 112 atoms): from 44 s (1 face) to 3.0 min (12 faces) on 16 vCPUs, summing to 4.5 min.", "r²SCAN relaxation in a fixed cell, 5 runs (cell with vacuum): from 20 s (15 atoms, 100 k-points, 4 steps) to 2.6 min (40 atoms, 35 k-points, 5 steps) on 16 vCPUs (Intel Xeon), summing to 7.5 min.", "r²SCAN single point, 4 runs: from 73 s to 2.6 min (both of those: 5 atoms, 2,548 k-points) on 4 vCPUs (Intel Xeon), summing to 7.0 min.", "r²SCAN single point, 6 runs: from 33 s (20 atoms, 196 k-points, cell with vacuum) to 4.3 min (40 atoms, 70 k-points, cell with vacuum) on 16 vCPUs, summing to 10 min.", "Together these used 6.4 vCPU-hours.", "These runs were for 5 cuts of its faces together."]}}